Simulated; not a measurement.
{"formula": "La3IrPt2Ga3", "space_group": "P-62m", "property": "optical response and colour of a metal", "method": {"name": "r²SCAN", "program": "dft", "known_error": "In our tests on 21 metals, its reflectance near 633 nm missed the measured one by 4 percentage points in the median, but by 19 to 28 in copper, TiN and AuAl₂, and in an earlier test by 38 in VN."}, "notes": ["The spectrum is that of independent particles, without local fields or spin–orbit coupling. The free electrons' damping isn't calculated, but taken as 0.1 eV. The transitions between bands are smeared by 0.1 eV, and their lifetimes, which would smooth peaks and dips, are left out.", "A reflectance is a flat surface's at normal incidence, and the colour is that of its mirror reflection in daylight. They and ε are means over polarisations. The film is free-standing and has that mean ε, and the sunlight is AM1.5G. The sphere is far smaller than the wavelength, and a value for a range is a mean over photon energy. The dip is the lowest clear local minimum from 390 to 750 nm, and its place is only rough.", "r²SCAN misplaces the f levels of La, so the transitions from or to them are unreliable.", "The lowest plasmon is taken as the first energy at which ε₁ rises through zero with an ε₂ under 2, or under 5 if that zero is sharp. The strongest peak of energy loss can lie far higher. Over 8 eV ε₁ often grazes zero, so the plasmon can be many eV wide, and another zero could have counted. Its energy hasn't been tested against measurement."], "values": {"unscreened_plasma_energy_of_free_electrons_eV": 3.44, "least_unscreened_plasma_energy_over_polarisations_eV": 3.1, "polarisation_of_plasmon_and_onset": "along c", "lowest_plasmon_eV": 13.73, "interband_onset_eV": null, "reflectance_percent": {"450 nm": 44, "550 nm": 47, "633 nm": 49, "650 nm": 49}, "permittivity_at_633_nm": {"ε1": 0.68, "ε2": 14}, "dip_in_reflectance": {"wavelength_nm": 400, "reflectance_percent": 41}, "interband_ε2": {"0.5 eV": 72, "0.75 eV": 57, "1 eV": 28, "1.25 eV": 22, "1.5 eV": 23, "2 eV": 14, "3 eV": 12, "5 eV": 9.5}, "colour_CIELAB": {"L*": 74, "a*": 0, "b*": 3, "C*": 3}, "sunlight_absorbed_by_an_opaque_piece_percent": 44, "daylight_through_a_10_nm_film_percent": 30, "width_of_hyperbolic_range_eV": 0.0, "absorption_of_a_small_sphere_in_water_um2_per_um3": {"400 to 700 nm": 17, "700 to 1350 nm": 6.5}, "mean_interband_ε2_from_800_to_2500_nm": 38}, "structure": {"cell": {"a": 7.295, "c": 4.205}, "sites": [["La", "3f", 0.4139, 0, 0], ["Ir", "1a", 0, 0, 0], ["Pt", "2d", "1/3", "2/3", 0.5], ["Ga", "3g", 0.7769, 0, 0.5]], "relaxed_in": "r²SCAN", "starting_structure": "a guess, made by putting other elements into another crystal's structure, and relaxing or resizing it with learned potentials"}, "ground_state": {"method": "r²SCAN", "program": "dft", "energy_above_hull_meV_per_atom": 0, "magnetic_order": "none"}, "notes_on_the_results": {"notes": ["The free electrons' plasma energy is 3.44 eV (3.1 across c and 4.0 along c). The plasmon is given for light polarised along c, where the crystal conducts best. That polarisation's ε₁ first rises through zero at 1.30 eV, but with an ε₂ of 15 that is too damped to count as a plasmon. The lowest zero that is sharp, or has little loss, is the plasmon at 13.73 eV.", "For light polarised along c, the ε₂ of the transitions between bands is already over 1 at 0.3 eV, the lowest energy that is looked at, so no onset is given. A clear window, in which it stays under 1 just above the plasmon, is looked for only where the plasmon lies under 5 eV.", "At 633 nm, by axis, ε is −2.3 + 14i across c and 6.7 + 14i along c. Depending on the polarisation, it reflects 52% across c and 43% along c, a contrast of 9 points.", "The absorption of a small sphere of it in water has no strong, clear peak between 0.5 and 5 eV, but rises to 54 μm² per μm³ by 5 eV. The sphere's plasmon needs ε₁ near −3.5 and a small ε₂.", "From 1.31 eV to 2.12 eV, ε₁ is negative for one polarisation and positive for another, and that is the widest of several such stretches. But to count as hyperbolic it has to be larger in size than ε₂ in both, and no such range is 0.05 eV wide. Within that stretch it comes nearest at 1.76 eV, where ε is −5.9 + 17i across c and 4.3 + 12i along c."]}, "run_times": {"this_property": ["r²SCAN single point with independent-particle optics (9 atoms, 360 k-points, 171 bands, k·p interpolation between the k-points): 2.3 min on 4 vCPUs (AMD EPYC)."]}}